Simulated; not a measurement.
{"formula": "Nb2CuC", "space_group": "P6_3/mmc", "property": "plasma frequency and Fermi velocity", "method": {"name": "r²SCAN", "program": "The DFT code and BoltzTraP2 26.3.1", "known_error": "In our tests on 28 metals, its plasma frequencies missed the measured ones by 13% in the median and were mostly too high, most of all in the magnets Fe and FeSn, at 1.7 and 2.6 times the measured."}, "notes": ["BoltzTraP2 interpolated the bands from 2480 irreducible k-points. The sums over the Fermi surface are at 300 K, without spin–orbit coupling. The plasma frequency is Drude's, unscreened. All electrons are taken to have one mean free path λ, which isn't calculated. Correlations that make electrons heavier are left out."], "structure": {"cell": {"a": 3.132, "c": 13.15}, "sites": [["Nb", "4f", "1/3", "2/3", 0.5923], ["Cu", "2c", "1/3", "2/3", 0.25], ["C", "2a", 0, 0, 0]], "relaxed_in": "r²SCAN", "starting_structure": "a calculated one from the Open Quantum Materials Database"}, "values": {"plasma_frequency_eV": 4.31, "rms_fermi_velocity_1e5_m_per_s": 3.95, "resistivity_times_mean_free_path_1e-16_ohm_m2": 11.1, "lowest_plasma_frequency_eV": 3.85, "highest_plasma_frequency_eV": 5.11, "resistivity_times_mean_free_path_along_best_axis_1e-16_ohm_m2": 8.94, "resistivity_times_mean_free_path_along_worst_axis_1e-16_ohm_m2": 12.6}, "ground_state": {"method": "r²SCAN", "program": "dft", "energy_above_hull_meV_per_atom": 200, "magnetic_order": "none"}, "notes_on_the_results": {"notes": ["The plasma frequency is 3.85 eV in the ab plane and 5.11 along c, with a root mean square of 4.31. On their own k-mesh, these sums have 0.64 states per eV and atom at the Fermi level.", "The resistivity times λ is 12.6 × 10⁻¹⁶ Ω m² in the ab plane and 8.94 along c, with a harmonic mean of 11.1."]}, "run_times": {"this_property": ["r²SCAN single point with band energies, 2 runs (8 atoms, 507 k-points): 11 s (bands at 81 k-points) and 14 s (bands at 144 k-points) on 4 vCPUs (AMD EPYC).", "r²SCAN single point with band energies, 8 runs (8 atoms, 507 k-points): from 7 s (bands at 340 k-points) to 19 s (bands at 1,240 k-points) on 16 vCPUs (AMD EPYC), summing to 89 s.", "BoltzTraP2, band interpolation and Boltzmann transport, 5 runs (8 atoms, 6 bands): from 4 s (144 irreducible k-points) to 1.7 min (2,480 irreducible k-points) on 4 vCPUs (AMD EPYC), summing to 2.3 min.", "Together these used 35 vCPU-minutes."]}}